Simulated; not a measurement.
{"formula": "Zr3CoN", "space_group": "Cmcm", "property": "magnetic moments under pressure", "method": {"name": "r²SCAN, from cells of slightly less and more volume with the shape and atoms relaxed, at 0 K", "program": "dft", "known_error": "In our tests of r²SCAN on three strongly magnetic metals, the net moment's fall with pressure was within 12% of the measured one in two of them, but three times too small in YFe₂, and in 29 crystals whose d ln m/d ln V was 1 or more, another meta-GGA found no magnetic order in half, and typically differed by a factor of two in the rest."}, "notes": ["The remaining notes are on the crystal's structure and ground state.", "r²SCAN can give a metal moments that are too large, or that the real one lacks, and can choose the wrong order."], "caution": "The crystal's structure or ground state is in some doubt; see the notes after the results.", "structure": {"cell": {"a": 3.289, "b": 11.207, "c": 8.777}, "sites": [["Zr", "4c", 0, 0.0646, 0.25], ["Zr", "8f", 0, 0.3678, 0.0634], ["Co", "4c", 0, 0.7479, 0.25], ["N", "4a", 0, 0, 0]], "relaxed_in": "r²SCAN", "starting_structure": "a calculated one, made by putting other elements into a structure from the Materials Project or the Crystallography Open Database and relaxing it with the learned potential PET-OMat"}, "values": {"log_moment_slope_with_log_volume": 2.7, "hydrostatic_bulk_modulus_GPa": 159}, "ground_state": {"method": "r²SCAN", "program": "dft", "energy_above_hull_meV_per_atom": 0, "magnetic_order": "ferromagnetic", "kind_of_order_is_decided_in_this_method": false}, "notes_on_the_results": {"notes": ["With 2% less and more volume (steps of 0.02 in ln V), and the shape and atoms relaxed, in the same magnetic order, the pressure changes by +3.30 and −3.05 GPa, which is a bulk modulus of 159 GPa. Each 1% of volume changes a by 0.31%, b by 0.36% and c by 0.33%.", "The integral of the spin density's size, which is 0.35 μB per atom, changes by −5.47% when squeezed and by +5.34% when stretched, so d ln m/d ln V is 2.70. The net moment changes by −0.017 and +0.010 μB per formula unit.", "The remaining notes are on the crystal's structure and ground state.", "The magnetic order is undecided, since the lowest states are too close to rank with confidence."]}, "run_times": {"this_property": ["r²SCAN relaxation in a fixed cell, 6 runs (10 atoms, 600 k-points, spin-polarised): from 11 s (1 step) to 35 s (3 steps) on 16 vCPUs, summing to 2.8 min."]}}